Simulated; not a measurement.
{"formula": "V2Rh", "space_group": "C2/m", "property": "orbital make-up of the electronic states", "method": {"name": "r²SCAN, with Löwdin's projections of the states", "program": "our DFT code", "known_error": "In our tests on 61 crystals, our DFT code and VASP agreed within 0.05 eV on a centre and 1 point on a share nine times in ten, but another choice of orbitals often changes a share by 10 to 60% of itself, and typically moves a centre by 0.1 eV, or by 0.3 for an early metal's d and 0.7 for a metal's p."}, "notes": ["Our DFT code projects the states on free atoms' orbitals, made orthogonal by Löwdin's method, and our own script averages over energy, so counts and shares are approximate.", "A shell's centre is the mean energy of the middle 80% of its filled states, over all its element's atoms, and its marks are the means around their 10% and 90% points. Its count includes its share of the bonds, so a formally empty shell has one too.", "Energies are from the Fermi level, and states are counted down to −12 eV, or −17 for V 3d. A shell may have gaps between its marks, so its centre is a mean and needn't be a level. Weight in a distant band can pull a mark far out, and the centre too.", "Densities of states are of both spins, and are converged to about 5%, except beside narrow peaks and in dips. Those at the Fermi level are averaged over about 0.1 eV, so beside a steep edge they take in its tail.", "The rest of the states lies in shells that aren't named, such as most elements' outer s, or in no orbital, as between the atoms. Most metals' empty p shells aren't projected on, so their neighbours' counts and shares take in part of that weight."], "caution": "The crystal's structure or ground state is in some doubt; see the notes after the results.", "structure": {"cell": {"a": 9.579, "b": 2.997, "c": 6, "beta": 109.24}, "sites": [["V", "2a", 0, 0, 0], ["V", "2c", 0, 0, 0.5], ["V", "4i", 0.3346, 0, 0.174], ["Rh", "4i", 0.3439, 0, 0.6902]], "relaxed_in": "r²SCAN", "starting_structure": "a calculated one from the Alexandria database"}, "values": {"filled_shells": {"V 3d": {"electrons_per_atom": 3.9, "centre_eV": -1.99, "lower_mark_eV": -4.3, "upper_mark_eV": -0.5}, "Rh 4d": {"electrons_per_atom": 8.2, "centre_eV": -3.62, "lower_mark_eV": -5.0, "upper_mark_eV": -1.5}}, "states_at_the_fermi_level_per_eV_per_atom": 0.81, "mean_states_per_eV_per_atom_in_ranges_from_the_fermi_level": {"−1.5 to 0 eV": 1.04, "−0.3 to 0 eV": 0.71, "0 to 0.3 eV": 0.95, "0 to 1.5 eV": 1.17}, "shares_at_the_fermi_level_percent": {"V 3d": 66, "Rh 4d": 24, "the rest": 10}, "states_at_the_fermi_level_per_eV_per_atom_of_its_element": {"V 3d": 0.81, "Rh 4d": 0.58}}, "ground_state": {"method": "r²SCAN", "program": "our DFT code", "energy_above_hull_meV_per_atom": 87, "magnetic_order": "antiferromagnetic"}, "notes_on_the_results": {"notes": ["Within 1.5 eV of the Fermi level the density of states, per eV and atom and averaged over about 0.1 eV, is highest (1.38) at +0.70 eV. Within 1.5 eV of the Fermi level it is lowest (0.69) at −0.15 eV.", "The remaining notes are on the crystal's structure and ground state.", "DFT often gives a metal weak moments that the real one lacks, so this one's may not be real."]}, "run_times": {"this_property": ["Our DFT code, r²SCAN single point with density of states (12 atoms, 288 k-points, 2,112-point k-mesh for the density of states, spin-polarised): 4.0 min on 16 vCPUs (Intel Xeon)."]}}